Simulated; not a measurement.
{"formula": "RbTbCdTe3", "space_group": "Cmcm", "property": "lattice thermal conductivity", "of": {"temperature_K": 600}, "method": {"name": "the phonons' Boltzmann equation with three-phonon, four-phonon and isotope scattering, and wave-like tunnelling between branches, on forces from r²SCAN+rVV10", "program": "Our DFT code, phono3py 4.13 and FourPhonon 1.3, with our own scripts for the force constants", "known_error": "In our tests near 300 K, some in PBEsol, crystals that were too anharmonic for this method or had imaginary modes came out at 0.3 to 4 times the measured value."}, "notes": ["The crystal is taken as perfectly ordered, and any mixing of its elements on one kind of site, as in a solid solution, would usually lower the conductivity, and greatly if their masses differ widely.", "An element's sites are numbered in the order in which the structure lists them.", "Wavevectors q are in the reciprocal axes of the conventional cell. After ≡ comes the shortest equivalent one.", "Our tests of these vibrations against measurement had no crystal with a partly filled 4f shell in the core.", "The values leave out spin–orbit coupling.", "The remaining notes are on the crystal's structure and ground state.", "Tb is calculated as trivalent, with its 4f electrons held in the core, so their moment and levels are left out. Its PAW file is pslibrary's, regenerated with an added f projector that was set by agreement with VASP.", "The gap in r²SCAN+rVV10 is typically 20 to 30% too narrow, by our tests.", "With spin–orbit coupling a gap in r²SCAN+rVV10 is usually too narrow, so it needn't be nearer the real one than the gap without.", "The ground state's values with spin–orbit coupling are our DFT code's without it, plus the changes that VASP finds in r²SCAN, since our DFT code can't add it with our PAW files that hold 4f electrons in the core."], "caution": "Some of these results are doubtful; see the notes after them.", "structure": {"cell": {"a": 4.488, "b": 15.999, "c": 11.753}, "sites": [["Rb", "4c", 0, 0.2484, 0.25], ["Tb", "4a", 0, 0, 0], ["Cd", "4c", 0, 0.5389, 0.25], ["Te", "4c", 0, 0.9289, 0.25], ["Te", "8f", 0, 0.3695, 0.5484]], "relaxed_in": "r²SCAN+rVV10", "starting_structure": "a calculated one from the Open Quantum Materials Database"}, "values": {"conductivity_W_per_m_K": null}, "ground_state": {"method": "r²SCAN+rVV10", "program": "our DFT code", "energy_above_hull_meV_per_atom": 0, "magnetic_order_without_4f_moments": "none"}, "notes_on_the_results": {"notes": ["The conductivity isn't settled, since in displacements as large as thermal motion's at 600 K the cubic forces are 31.2% of the harmonic ones, and we trust force constants of the lattice at rest only up to 30%. Its phonons' widths are on average 5.7% of their frequencies. The fitted force constants give no imaginary phonon.", "The solution itself came to 0.50 W/(m K), as a mean over directions. That and the figures below may be far off, and count as no values. In our tests, crystals that were too anharmonic mostly came out at 0.4 to 0.9 times their measured conductivities, but CuI at 4 times. The force constants were fitted to the forces in 118 randomly displaced supercells, with Born charges found by perturbation theory in our DFT code with r²SCAN.", "By direction, the solution came to 0.78 W/(m K) along a, 0.22 along b and 0.51 along c.", "The heat capacity is 1.17 MJ/(m³ K). In displacements as large as classical thermal motion's, the cubic forces are 31% of the harmonic ones. The strongest bonds set that figure, which says little of a loosely held atom. Over all the modes, most of which carry little heat, the phonons' widths are on average 5.7% of their frequencies, and would be 3.8% without four-phonon scattering. Four-phonon collisions make 24% of the scattering of those that carry the heat.", "Half of the heat is carried by phonons below 30 cm⁻¹, and nine tenths below 80, in a spectrum that reaches 172. Half is carried by free paths of over 6.6 nm, in modes that hold 1.9% of the heat capacity. Half is carried by phonons that are faster than 1.4 km/s, and half by those that live longer than 4.6 ps. These medians follow whichever modes still carry the heat, so more scattering can raise them. Those figures are of the mean over directions. In the worst one, half of the heat is carried by modes that hold 0.28% of the heat capacity, and the carriers' velocities have a median component that way of 0.88 km/s, and their lifetimes a median of 8.0 ps. In the best, those are 1.3%, 1.2 km/s and 4.6 ps.", "By frequency, in steps of 20 cm⁻¹ from zero, the shares of the heat are 29, 40, 14, 7, 3 and 3%, with 4% above 120. By branch, counted from the lowest at each wavevector, the first 6 carry 19, 18, 22, 7, 8 and 2%, and the other 30 together 24%.", "These are the 8 modes with the largest shares of the heat on this mesh of 750 wavevectors, each with its number of equivalent wavevectors, its frequency, speed and lifetime, and their joint share: branch 3 at q = (1/15, 0, 0), ×2, 15 cm⁻¹, 3.0 km/s, 42 ps, 4.6%; branch 3 at q = (1/15, 1/5, 0), ×4, 18 cm⁻¹, 2.8 km/s, 11 ps, 1.7%; branch 3 at q = (0, 0, 1/5), ×2, 18 cm⁻¹, 2.9 km/s, 13 ps, 1.5%; branch 3 at q = (0, 1/5, 0), ×2, 9 cm⁻¹, 2.1 km/s, 34 ps, 1.4%; branch 3 at q = (0, 1/5, 1/5), ×4, 19 cm⁻¹, 2.7 km/s, 8.7 ps, 1.4%; branch 3 at q = (1/15, 1/5, 1/5), ×8, 24 cm⁻¹, 2.4 km/s, 5.7 ps, 1.3%; branch 2 at q = (1/15, 0, 1/5), ×4, 15 cm⁻¹, 1.9 km/s, 17 ps, 1.3%; branch 4 at q = (2/15, 1/5, 1/5), ×8, 34 cm⁻¹, 2.5 km/s, 6.3 ps, 1.2%. The modes nearest Γ also stand for the longer waves that the mesh misses, so their shares, and those of the lowest frequencies, depend on the mesh. The four-phonon rates are sampled at random, so the lifetime and share of a mode that is scattered mostly that way can be far off.", "It would be 28% higher without four-phonon scattering, the same with one isotope of each element, and 1% lower by relaxation times, which treat every collision as resisting the flow. Tunnelling between modes gives 21% of it, or 0.11 W/(m K), which is left out of the shares of the heat above. Our own correction for the longest sound waves, which phono3py's mesh samples poorly, gives 8% of the conductivity. In grains of 100 nm, whose walls scatter every phonon, it is 0.45 W/(m K), or 90% as much. That includes 0.11 W/(m K) of tunnelling, which was calculated again with the walls' scattering added to the modes' widths. Of the heat in those grains, tunnelling aside, half is carried below 33 cm⁻¹ and nine tenths below 86, and the lowest three branches carry 54%. With tunnelling, the conductivity within such a grain is 0.69 W/(m K) along a, 0.20 along b and 0.47 along c. Tunnelling isn't calculated again for the mean values without four-phonon scattering and with one isotope of each element, but is held at 0.11 W/(m K).", "By the fitted force constants, the lowest optical mode at Γ is 28 cm⁻¹, with 46% of its kinetic energy on Te (37% on Te2), 32% on Tb and 22% on Rb; and the lowest mode of the waves that double the cell, at the zone-boundary point q = (1, 0, 0) ≡ (0, 1, 0), is 13 cm⁻¹, moving the atoms mostly along c, with 52% of its kinetic energy on Te (32% on Te2 and 20% on Te1), 27% on Tb and 13% on Cd. Under 40 cm⁻¹ the fit can be off by tens of cm⁻¹, and can hide a weak instability. A mode can be low because its atoms are heavy, so these shares needn't show which atom is held most loosely.", "At 600 K its phonons are strongly damped. Heat then also shifts their frequencies, which is left out, and can change the value by a third or more. The 4f levels of Tb, which scatter phonons and hold heat in a real crystal, are left out.", "A separate calculation of its harmonic spectrum, by frozen waves, found no imaginary mode at its own wavevectors.", "The remaining notes are on the crystal's structure and ground state.", "The ground state's band edges weren't searched for again with spin–orbit coupling, so its gap with that may be too wide."]}, "run_times": {"this_property": ["Drawing of randomly displaced supercells: 1 s on 4 vCPUs (AMD EPYC).", "Our DFT code, r²SCAN+rVV10 single point, 122 runs: from 12 s (48 atoms, 4 k-points) to 1.8 min (60 atoms, 12 k-points) on 16 vCPUs (AMD EPYC), summing to 66 min.", "Our DFT code, r²SCAN DFPT permittivity and Born charges with their ground state (12 atoms, 48 k-points, 256-point k-mesh for the field's response in a reduced basis): 1.9 min on one H100 GPU.", "phono3py and FourPhonon, phonon Boltzmann transport with three-phonon scattering and randomly sampled four-phonon processes, after a fit of force constants to given forces (12 atoms, 750 three-phonon q-points): 5.0 min on 16 vCPUs (AMD EPYC).", "Together these used 19 vCPU-hours and 1.9 min of an H100."]}}